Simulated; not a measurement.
{"formula": "La2TiZnAs2O2", "space_group": "P-4m2", "property": "magnetocrystalline anisotropy and orbital moments", "method": {"name": "r²SCAN with spin–orbit coupling, in the projected form, by second variation, summed by tetrahedra", "program": "dft", "known_error": "On 20 ferromagnetic metals in our tests, given their measured structures and orders, it had the measured easy direction for 16 and the anisotropy constant within a factor of two for 10, but another order can reverse its sign. r²SCAN has no unique form for spins that can tilt. On 60 random magnets with small cells, in the DFT code but with smearing, older PAW data and coarser k-meshes, the spin–orbit part in its multicollinear form, which we trust less, differed from the projected form's by a median of 21%, and had the other sign for 6. In the projected form, second variation came within 10% of self-consistent runs for 56 of the 58 of those that had both."}, "notes": ["These values belong to the calculated collinear order, which may well not be the real one, and another order would have others.", "In the calculated order, spins are opposed in half of the Ti–Ti pairs at 4.09 Å and in all at 5.79 Å. The real crystal's pattern can be another.", "The anisotropy is for 0 K, and includes the dipolar energy. We haven't tested the orbital moments against measurements."], "caution": "The crystal's structure or ground state is in some doubt; see the notes after the results.", "structure": {"cell": {"a": 4.093, "c": 9.235}, "sites": [["La", "2g", 0, 0.5, 0.3687], ["Ti", "1a", 0, 0, 0], ["Zn", "1b", 0.5, 0.5, 0], ["As", "2g", 0, 0.5, 0.832], ["O", "1c", 0.5, 0.5, 0.5], ["O", "1d", 0, 0, 0.5]], "relaxed_in": "r²SCAN", "starting_structure": "a calculated one from the Open Quantum Materials Database"}, "values": {"anisotropy_constant_MJ_per_m3": 0.047, "anisotropy_energy_meV_per_magnetic_atom": 0.045, "easy_axis": "c", "hard_axis": "b", "direction_is_clear_of_the_k_point_error": true, "orbital_moments_μB": {"spins along c": {"Ti": -0.028}, "spins along a": {"Ti": -0.021}}}, "ground_state": {"method": "r²SCAN", "program": "dft", "energy_above_hull_meV_per_atom": 94, "magnetic_order": "antiferromagnetic"}, "notes_on_the_results": {"notes": ["Spin–orbit coupling is added to the collinear state by second variation. In r²SCAN the spin moments within atomic spheres are Ti ±0.73; As ±0.03 and 0.00 μB.", "The easiest direction is c. Spins along a cost 0.045 meV per magnetic atom more, and along b, the hardest, 0.081. The barrier between the first two is K = 0.047 MJ/m³, to within about 0.020 from the k-points and how they are summed. The order has less symmetry than the crystal, and this is for the domain whose spins are reversed by the shortest step along b and kept by that along a.", "In meV per magnetic atom, the energy along a less that along c is made of +0.048 from spin–orbit coupling in second variation with smearing, −0.001 from removing the smearing and −0.002 from the dipolar fields between the atoms (without a sample's shape). Half the change in each element's spin–orbit energy is La +0.020, Ti +0.019, Zn +0.001, As +0.010, O +0.000. That splits what two elements cause together equally between them, and would add up to the first part if second order were exact.", "Orbital moments are means over a site's atoms, projected on orthogonalised (Löwdin) atomic orbitals, in second variation, and positive where parallel to the atom's spin.", "The dipolar part is summed over the spin density of the run without spin–orbit coupling. It leaves out each atom's field on itself, taking an atom to be all the points that lie nearest to it.", "In its projected form, r²SCAN sees the spin density only along the direction that is being tested, so a tilt of the spins away from that direction has no exchange field.", "The finest k-mesh has 1,200 points. The directions' energies are summed on it by tetrahedra, which have no smearing but converge more slowly with the k-mesh. The density, the spin and orbital moments and the elements' shares have a Gaussian smearing of 0.1 eV. The PAW data and the cutoff, of 594 eV, are the defaults of the DFT code.", "The remaining notes are on the crystal's structure and ground state.", "DFT often gives a metal weak moments that the real one lacks, so this one's may not be real.", "In its magnetic order, a distortion shifts atoms by up to 0.01 Å, which is averaged out in the structure that is given."]}, "run_times": {"this_property": ["r²SCAN single point (16 atoms, 150 k-points, spin-polarised): 60 s on 8 vCPUs (Intel Xeon).", "NumPy and SciPy, dipolar sum over the spin density: 6 s on 8 vCPUs (Intel Xeon).", "r²SCAN single point with force-theorem magnetic anisotropy, continued from the converged state (16 atoms, 150 k-points, 1,200-point k-mesh for the non-self-consistent bands, spin-polarised): 8.4 min on 8 vCPUs (Intel Xeon).", "Together these used 76 vCPU-minutes."]}}